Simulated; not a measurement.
{"material": "amorphous La₂Si₂O₇ on 4H-SiC", "family": "amorphous insulators on GaN and silicon carbide", "design": {"channel": "4H-SiC", "host": "La", "guest": "Si", "share": 0.5, "nitrogen": 0}, "what": "one cell of amorphous La₂Si₂O₇", "formula": "La18O63Si18", "method": "Quenched from the melt with the learned potential PET-MAD, which also gave the vibrations, and relaxed with its cell in r²SCAN (our DFT code). The gap with vibrations is from one snapshot, so its difference from the gap at rest is noisy. A gap is at Γ. It passes over one filled level for every 20 anions, and up to as many empty ones that are spread over fewer than ten atoms. The optical permittivity is from r²SCAN in VASP.", "check_against_measurements": {"summary": "Barriers for holes were compared with 18 photoemission values from three groups, mostly of simple oxides on GaN. A change of insulator within one group's values was 0.63 eV off, against 1.03 eV for predicting no change, but among the metal oxides alone it was hardly better than predicting no change. Barriers for electrons failed the same check (1.6 eV off, no better than no change), and oxynitrides, the interface's own dipole and the other properties are unchecked.", "properties": {"barrier for holes": {"bar": "missed, with an error in a change of 0.63 eV, where 0.5 was allowed and predicting no change gives 1.03", "least_change_taken_as_resolved": "0.65 eV"}}, "failed": {"barrier for electrons": "an error in a change of 1.63 eV, against a bar of 0.50 and 1.60 for predicting no change"}}, "known_limit": "Against 12 measured cases on GaN and SiC, ten of this method's conduction edges were within about 0.8 eV, as often high as low. MgO's was about 3 eV too low, and that of an oxide of Al and Ti 1.5 eV too high. So a change in the barrier for electrons between insulators was no better than predicting none.", "caveats": ["By our own rule, a cell is partly crystallised if its cations' strongest Bragg peak is over half a perfect crystal's. Glassy ones have 0.15 to 0.4 of it, and some lie between.", "The hybrid's gaps of these glasses can miss those of real films by about 2 eV either way. Silica's is 9.9 eV against a measured 8.9 (Afanas'ev and Stesmans, 2000), and MgO's barriers on GaN are 2.3 eV for holes and 0.1 for electrons, against a measured 1.2 and 2.8 (Supardan and colleagues, 2019)."], "quench_ps": 14.4, "partly_crystallised": false, "density_g_cm3": 4.508, "optical_permittivity_zz": 3.163, "gap_ev": {"r2scan": 4.47, "hse06": 5.564, "dielectric_dependent_pbe0": 6.93, "dielectric_dependent_pbe0_with_vibrations": 6.592}, "cations": {"La": {"anions_around": 7.111, "median_bond_angstrom": 2.497}, "Si": {"anions_around": 4.0, "median_bond_angstrom": 1.63}}, "largest_force_left_ev_angstrom": 0.035, "structure_from_learned_potential": {"lattice_angstrom": [[11.376, 0.0, 0.0], [0.0, 11.376, 0.0], [0.0, 0.0, 11.376]], "sites_fractional": [["O", 0.7782, 0.6702, 0.2765], ["Si", 0.9172, 0.9564, 0.8479], ["O", 0.1546, 0.3239, 0.729], ["O", 0.8153, 0.3438, 0.193], ["Si", 0.3551, 0.4971, 0.6082], ["Si", 0.2482, 0.6784, 0.7667], ["O", 0.2507, 0.5648, 0.6785], ["Si", 0.085, 0.5698, 0.4432], ["O", 0.9101, 0.3701, 0.7641], ["O", 0.5946, 0.3179, 0.2144], ["La", 0.6761, 0.116, 0.2654], ["O", 0.0864, 0.2576, 0.5176], ["O", 0.2962, 0.0865, 0.5834], ["O", 0.115, 0.0245, 0.074], ["O", 0.9875, 0.7616, 0.6381], ["La", 0.1567, 0.428, 0.1509], ["La", 0.3215, 0.7251, 0.3696], ["La", 0.1283, 0.7385, 0.0495], ["O", 0.6944, 0.2093, 0.0362], ["La", 0.5377, 0.4864, 0.8888], ["O", 0.6296, 0.723, 0.7788], ["O", 0.3611, 0.1312, 0.0547], ["Si", 0.6905, 0.3293, 0.109], ["La", 0.3236, 0.9918, 0.1941], ["O", 0.5881, 0.1965, 0.4421], ["O", 0.683, 0.4539, 0.0425], ["O", 0.4235, 0.7986, 0.1625], ["O", 0.925, 0.8232, 0.3837], ["O", 0.3492, 0.3403, 0.1648], ["Si", 0.1509, 0.3573, 0.5935], ["Si", 0.3469, 0.2704, 0.0372], ["O", 0.9365, 0.0945, 0.4269], ["La", 0.832, 0.5853, 0.0986], ["O", 0.8289, 0.6394, 0.8851], ["O", 0.182, 0.0896, 0.851], ["O", 0.9491, 0.5914, 0.4091], ["O", 0.0246, 0.2726, 0.2936], ["O", 0.7711, 0.5175, 0.6653], ["O", 0.6751, 0.0093, 0.655], ["Si", 0.8551, 0.7007, 0.3936], ["Si", 0.112, 0.7989, 0.5886], ["La", 0.838, 0.9468, 0.5586], ["La", 0.0368, 0.2399, 0.876], ["O", 0.3143, 0.9316, 0.4167], ["O", 0.8401, 0.9934, 0.965], ["O", 0.9108, 0.8094, 0.0916], ["Si", 0.6096, 0.282, 0.5543], ["O", 0.8874, 0.1209, 0.1892], ["La", 0.4612, 0.4023, 0.3331], ["Si", 0.9281, 0.2536, 0.1811], ["O", 0.5269, 0.223, 0.6573], ["O", 0.7276, 0.9344, 0.1655], ["O", 0.6809, 0.354, 0.8133], ["O", 0.2221, 0.7916, 0.6793], ["O", 0.2908, 0.3761, 0.5568], ["O", 0.1742, 0.5265, 0.3449], ["O", 0.5117, 0.6452, 0.0218], ["Si", 0.7764, 0.3829, 0.7126], ["La", 0.5999, 0.6232, 0.5809], ["O", 0.2888, 0.6105, 0.1097], ["O", 0.114, 0.932, 0.5355], ["O", 0.917, 0.07, 0.7665], ["La", 0.9657, 0.5773, 0.7385], ["O", 0.0764, 0.4788, 0.5573], ["O", 0.4709, 0.5983, 0.2546], ["O", 0.6968, 0.9628, 0.4155], ["O", 0.0258, 0.5686, 0.091], ["La", 0.9999, 0.952, 0.2478], ["Si", 0.7985, 0.8893, 0.0554], ["O", 0.3976, 0.5668, 0.4925], ["O", 0.5061, 0.7857, 0.4678], ["O", 0.0467, 0.908, 0.8879], ["O", 0.5061, 0.0055, 0.2823], ["O", 0.1725, 0.8328, 0.2311], ["Si", 0.4231, 0.6555, 0.1304], ["O", 0.1595, 0.0948, 0.3786], ["La", 0.3499, 0.1826, 0.7684], ["O", 0.1421, 0.6979, 0.4865], ["Si", 0.2243, 0.0144, 0.4869], ["O", 0.5836, 0.4134, 0.5035], ["O", 0.7038, 0.8108, 0.9756], ["O", 0.3731, 0.6955, 0.8266], ["O", 0.4848, 0.0323, 0.8276], ["O", 0.2182, 0.3085, 0.9826], ["Si", 0.043, 0.1824, 0.407], ["La", 0.6633, 0.137, 0.8165], ["Si", 0.748, 0.7504, 0.8494], ["La", 0.5185, 0.0042, 0.5215], ["O", 0.4405, 0.3129, 0.935], ["La", 0.47, 0.8464, 0.9122], ["O", 0.9978, 0.3023, 0.0689], ["O", 0.7614, 0.7188, 0.4987], ["O", 0.7453, 0.2831, 0.6103], ["O", 0.2681, 0.8938, 0.9647], ["O", 0.1348, 0.6545, 0.8488], ["La", 0.6135, 0.8132, 0.2979], ["O", 0.8356, 0.85, 0.7902], ["Si", 0.1607, 0.9868, 0.9451], ["O", 0.4629, 0.4837, 0.697]]}, "structure_after_r2scan": {"lattice_angstrom": [[11.557, -0.073, -0.415], [-0.073, 11.181, 0.024], [-0.415, 0.024, 11.458]], "sites_fractional": [["O", 0.7714, 0.6698, 0.2669], ["Si", 0.9119, 0.95, 0.8539], ["O", 0.1563, 0.3267, 0.734], ["O", 0.8169, 0.3357, 0.1843], ["Si", 0.3539, 0.4979, 0.6023], ["Si", 0.2531, 0.6818, 0.7637], ["O", 0.2604, 0.5748, 0.6688], ["Si", 0.0779, 0.5734, 0.4459], ["O", 0.9126, 0.378, 0.7743], ["O", 0.6014, 0.3069, 0.2049], ["La", 0.6869, 0.112, 0.2702], ["O", 0.0761, 0.2618, 0.5224], ["O", 0.3032, 0.0881, 0.5834], ["O", 0.1239, 0.0366, 0.0708], ["O", 0.9889, 0.7746, 0.632], ["La", 0.1569, 0.4205, 0.1629], ["La", 0.3135, 0.7209, 0.3652], ["La", 0.1275, 0.7332, 0.0455], ["O", 0.6893, 0.2059, 0.023], ["La", 0.5366, 0.4952, 0.8851], ["O", 0.6329, 0.6994, 0.7798], ["O", 0.3642, 0.134, 0.0464], ["Si", 0.6888, 0.3234, 0.1004], ["La", 0.3265, 0.9962, 0.1895], ["O", 0.5924, 0.2012, 0.44], ["O", 0.6787, 0.455, 0.0437], ["O", 0.4231, 0.8008, 0.1628], ["O", 0.9171, 0.8271, 0.3818], ["O", 0.3533, 0.3368, 0.1701], ["Si", 0.1465, 0.3621, 0.5997], ["Si", 0.3446, 0.2762, 0.0374], ["O", 0.9319, 0.0969, 0.4218], ["La", 0.839, 0.5768, 0.1044], ["O", 0.8367, 0.6292, 0.8945], ["O", 0.1837, 0.0862, 0.8464], ["O", 0.9424, 0.592, 0.4064], ["O", 0.0201, 0.276, 0.2924], ["O", 0.7753, 0.5212, 0.6621], ["O", 0.6775, 0.0014, 0.6526], ["Si", 0.8485, 0.701, 0.3879], ["Si", 0.1116, 0.8065, 0.5854], ["La", 0.8405, 0.9497, 0.5599], ["La", 0.0443, 0.2417, 0.8765], ["O", 0.31, 0.9391, 0.4105], ["O", 0.8334, 0.9862, 0.9629], ["O", 0.91, 0.8122, 0.1025], ["Si", 0.6122, 0.2807, 0.5587], ["O", 0.8913, 0.1104, 0.1818], ["La", 0.4849, 0.3982, 0.3255], ["Si", 0.9283, 0.2472, 0.1736], ["O", 0.5306, 0.2171, 0.6531], ["O", 0.7144, 0.9308, 0.1556], ["O", 0.6844, 0.3624, 0.8132], ["O", 0.22, 0.801, 0.6828], ["O", 0.2808, 0.3752, 0.5618], ["O", 0.16, 0.5287, 0.3503], ["O", 0.499, 0.641, 0.0282], ["Si", 0.7787, 0.3881, 0.7195], ["La", 0.6001, 0.6241, 0.579], ["O", 0.2867, 0.6087, 0.1279], ["O", 0.1172, 0.9385, 0.526], ["O", 0.9103, 0.0662, 0.7729], ["La", 0.963, 0.5889, 0.7379], ["O", 0.0728, 0.4863, 0.5633], ["O", 0.4812, 0.6015, 0.2608], ["O", 0.6982, 0.9645, 0.416], ["O", 0.0308, 0.5636, 0.0931], ["La", 0.0099, 0.9466, 0.2541], ["Si", 0.7944, 0.8855, 0.0585], ["O", 0.3941, 0.5605, 0.4847], ["O", 0.5024, 0.7877, 0.4624], ["O", 0.0428, 0.9054, 0.8965], ["O", 0.5088, 0.0096, 0.2812], ["O", 0.1728, 0.8299, 0.2254], ["Si", 0.4217, 0.6539, 0.1367], ["O", 0.1549, 0.106, 0.3812], ["La", 0.3547, 0.1769, 0.7695], ["O", 0.1374, 0.7053, 0.485], ["Si", 0.2268, 0.0201, 0.483], ["O", 0.5887, 0.4157, 0.5101], ["O", 0.7065, 0.796, 0.975], ["O", 0.378, 0.7029, 0.8282], ["O", 0.4916, 0.031, 0.8313], ["O", 0.2119, 0.3133, 0.992], ["Si", 0.0376, 0.1869, 0.4079], ["La", 0.6729, 0.1345, 0.8126], ["Si", 0.7501, 0.7361, 0.8537], ["La", 0.5202, 0.0053, 0.515], ["O", 0.4266, 0.3282, 0.9366], ["La", 0.4679, 0.8525, 0.9288], ["O", 0.9951, 0.2987, 0.0668], ["O", 0.7558, 0.7163, 0.4861], ["O", 0.7469, 0.2799, 0.6215], ["O", 0.2666, 0.8938, 0.972], ["O", 0.1455, 0.6504, 0.8423], ["La", 0.6102, 0.8093, 0.2983], ["O", 0.836, 0.8357, 0.7933], ["Si", 0.1618, 0.9892, 0.9465], ["O", 0.4652, 0.4827, 0.6913]]}, "run_times": ["r²SCAN and HSE06 on the channel's crystal in our DFT code (8 atoms): 8 s on 16 vCPUs (Intel Xeon).", "melt, quench and vibrations of the glass with PET-MAD, 6 runs (99 atoms): 2,179 to 2,580 s each on 4 vCPUs (AMD EPYC).", "r²SCAN relaxation of the glass in our DFT code, 6 runs (99 atoms): 121 to 336 s each on 16 vCPUs (AMD EPYC, Intel Xeon).", "levels of the glass in our DFT code, once with HSE06 and twice with dielectric-dependent PBE0, 6 runs (99 atoms): 197 to 767 s each on 16 vCPUs (AMD EPYC, Intel Xeon).", "melt and quench of the insulator on the channel with PET-MAD, 10 runs (279 atoms): 674 to 1,968 s each on 16 vCPUs (AMD EPYC, Intel Xeon).", "r²SCAN relaxation of the stack in our DFT code, 10 runs (375 atoms): 196 to 589 s each on 16 vCPUs (AMD EPYC, Intel Xeon)."]}